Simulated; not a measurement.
{"formula": "Sr4CaMn2O6S2", "space_group": "P-4m2", "property": "vacancy", "of": {"defect": "Mn vacancy", "charge": 0}, "method": {"name": "r²SCAN supercell, relaxed in a fixed cell", "program": "dft", "known_error": "In 25 pure metals the vacancy's energy was 0.3 eV from the measured one on average and up to 1.1 eV off; no alloy or metallic compound was checked, and of magnetic compounds only two oxides, whose O vacancies were 0.3 and 0.9 eV too high."}, "notes": ["It is in a ferromagnetic supercell of 75 atoms that repeats every 8.6 Å.", "In the compound the chemical potential of Mn is at most its element's, and wherever it is lower, the vacancy costs less by as much.", "The remaining notes are on the crystal's structure and ground state.", "Without a U, r²SCAN can turn an insulating oxide or halide with moments into a metal.", "r²SCAN can give a metal moments that are too large, or that the real one lacks, and can choose the wrong order."], "caution": "The crystal's structure or ground state is in some doubt; see the notes after the results.", "structure": {"cell": {"a": 3.86, "c": 16.893}, "sites": [["Sr", "2g", 0, 0.5, 0.2041], ["Sr", "2g", 0, 0.5, 0.4199], ["Ca", "1a", 0, 0, 0], ["Mn", "2g", 0, 0.5, 0.6821], ["O", "2e", 0, 0, 0.3015], ["O", "2f", 0.5, 0.5, 0.3017], ["O", "2g", 0, 0.5, 0.5652], ["S", "2g", 0, 0.5, 0.8882]], "relaxed_in": "r²SCAN", "starting_structure": "a calculated one from the Materials Project"}, "values": {"formation_energy_with_its_atom_put_in_its_element_eV": 3.42, "the_same_with_no_atom_moved_eV": 6.91, "element_as": "antiferromagnetic δ-Mn (space group Im-3m, lower in r²SCAN than its usual form)", "change_of_net_moment_muB": -7.0}, "ground_state": {"method": "r²SCAN", "program": "dft", "energy_above_hull_meV_per_atom": 93, "magnetic_order": "ferromagnetic", "kind_of_order_is_decided_in_this_method": false}, "notes_on_the_results": {"notes": ["Relaxing moves the nearest atoms: 5 O by 0.21 Å outwards.", "A learned potential (PET-OMat) gave DFT its first guess, and found no other low minimum by pushing the atoms around this vacancy.", "The remaining notes are on the crystal's structure and ground state.", "The magnetic order is undecided, since the lowest states are too close to rank with confidence.", "The ground state's Fermi level lies about 0.8 eV above a gap of about 0.4 eV, with 2 electrons between them for every 15 atoms."]}, "run_times": {"this_property": ["The learned potential PET-OMat, relaxations of a supercell with a vacancy (74 atoms, 1 defect position): 72 s on 16 vCPUs (AMD EPYC).", "r²SCAN relaxation in a fixed cell, 2 runs (16 k-points, spin-polarised): 2.0 min (74 atoms, 7 steps) and 2.7 min (75 atoms, 6 steps) on 16 vCPUs (AMD EPYC).", "r²SCAN single point, 3 runs (spin-polarised): from 1.9 min (15 atoms, 700 k-points) to 11 min (74 atoms, 140 k-points) on 16 vCPUs (AMD EPYC), summing to 15 min.", "r²SCAN single point (15 atoms, 80 k-points, spin-polarised): 65 s on 4 vCPUs (Intel Xeon).", "Together these used 5.7 vCPU-hours.", "Its runs, timed or not, include those on the perfect crystal, but not any shared ones behind its element's energy."]}}